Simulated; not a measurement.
{"formula": "HfNbSn", "space_group": "I4mm", "property": "Mössbauer parameters", "of": {"nucleus": "119Sn"}, "method": {"name": "r²SCAN", "program": "dft", "known_error": "In our tests its isomer shifts missed 27 measured ones by 0.12 mm/s on average, and its splittings were typically a quarter off, and too large for tin(II)."}, "notes": ["The parameters are for atoms at rest. Velocities are for the γ ray of 23.87 keV. The splitting has the sign of eQVzz, for the excited level's tabulated quadrupole moment Q of −132 mb (Stone, IAEA, INDC(NDS)-0833, 2021).", "The hyperfine field rests on the calculated magnetic order, leaves out its orbital and dipolar parts, and isn't given as a value. At Sb in Pd₂MnSb it was 15% too large (Phys. Rev. C 13, OSTI 7362589).", "The isomer shift is against CaSnO₃ or SnO₂, from the density at the nucleus by a straight line that is fitted to the measured shifts of 27 sites. How well it ranks similar crystals hasn't been tested.", "Spin–orbit coupling is left out, which can move the gradients at and beside Hf and Sn. In our tests it moved some heavy elements' by next to nothing, and Bi's in Bi₂Se₃ by over half.", "The gradients are those of the magnetic state, whose order, uneven filling of the orbitals or slight distortion can give a site a gradient or an asymmetry that the structure's symmetry forbids.", "The remaining notes are on the crystal's structure and ground state.", "r²SCAN can give a metal moments that are too large, or that the real one lacks, and can choose the wrong order."], "caution": "The crystal's structure or ground state is in some doubt; see the notes after the results.", "values": {"sites": {"Sn": {"isomer_shift_mm_per_s": 1.57, "quadrupole_splitting_mm_per_s": 0.16, "Vzz_1e21_V_per_m2": -1.88, "asymmetry": 0, "Vzz_axis": "along c (along its bonds to Hf and Nb)", "contact_hyperfine_field_T": null}}}, "structure": {"cell": {"a": 3.627, "c": 9.291}, "sites": [["Hf", "2a", 0, 0, 0], ["Nb", "2a", 0, 0, 0.3338], ["Sn", "2a", 0, 0, 0.6736]], "relaxed_in": "r²SCAN", "starting_structure": "a calculated one from the Alexandria database"}, "ground_state": {"method": "r²SCAN", "program": "dft", "energy_above_hull_meV_per_atom": 94, "magnetic_order": "antiferromagnetic", "kind_of_order_is_decided_in_this_method": false}, "notes_on_the_results": {"notes": ["At Sn the calculation gives a contact hyperfine field of size 21.9 T.", "By Löwdin's projections, Sn's valence shell holds 1.25 s and 2.95 p electrons, of which the p orbital along the axis of Vzz holds 1.02 electrons, and the two across it 0.97 each on average. These counts move charge from anions to cations, so they compare only between sites with like neighbours, and to about 0.03 electron. In our tests an imbalance of under 0.2 electron followed the gradient poorly. In a few test crystals an s electron was worth about +3.6 mm/s of shift, and a p electron −0.4.", "The remaining notes are on the crystal's structure and ground state.", "The crystal lies 94 meV per atom above another structure of this formula, one from Alexandria in space group I4/mmm.", "The magnetic order is undecided, since the lowest states are too close to rank with confidence."]}, "run_times": {"this_property": ["r²SCAN single point with electric field gradients, 2 runs (6 atoms, spin-polarised): 41 s (1,568 k-points) and 50 s (3,072 k-points) on 16 vCPUs (AMD EPYC).", "r²SCAN single point (6 atoms, 1,944 k-points, spin-polarised): 2.1 min on 16 vCPUs (Intel Xeon).", "Together these used 58 vCPU-minutes."]}}